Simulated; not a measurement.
{"series": "on amorphous SiO₂ with 4.1 OH per nm²: first SiMeL₃ binds at O–H and loses L as HL; and in this step the grafted group loses L as HL to another O–H", "what_changes": "the ligand L", "about": "These values are gathered from the members' own records, and the series may have further members that aren't given here. A pair of members is compared in the methods that have both. The methods disagree on it if two put it in opposite orders, each by more than any stated margin, and it's otherwise too close to tell if one is within that margin. Signs are counted likewise. A percentage is null where the mean size is within the margin. Agreement between methods doesn't show that they're right.", "quantities": [{"quantity": "the barrier from the lowest earlier minimum on the surface to the saddle, in eV", "methods_and_checks": ["Plane-wave PAW DFT on slabs in VASP 6.6.1, with no zero-point terms. A learned potential proposed the structures, r²SCAN+rVV10 converged them, and any other method is a single point on those. This sort of step missed our check against measurements. Against 4 measured apparent activation energies, of silanes with silica's OH and of water with Al–CH₃, with zero-point terms added, r²SCAN+rVV10 was off by 0.27 eV on average (31% of their mean size), and too low in 2. On the same structures the error was 0.26 eV (30%) in HSE06-D3(BJ), 0.28 eV (33%) in rev-vdW-DF2, 0.48 eV (56%) in RPBE. Of 5 differences over 0.3 eV between those cases, r²SCAN+rVV10 had the right sign in 3, and was off by 0.45 eV (55%) on average. One reference was measured in supercritical CO₂, and one is our slope through two measured rates. No barrier of a metal precursor, or on a nitride, was checked. As a rough test of energies, one molecule's ligand exchanges in r²SCAN+rVV10 released this share of a whole cycle's measured heat, which includes the film's condensation: 72% for Al₂O₃. These checks, and any counts of repeated searches, are from calculations in our DFT code, another code. On our DFT code's structures for 81 cases, VASP's barriers and energies differed from that code's by a mean 0.016 eV in r²SCAN+rVV10 (1.4% of their mean size), by 0.009 eV or less in HSE06-D3(BJ) and RPBE (under 1%), and by 0.031 eV in rev-vdW-DF2 (3%). In the 38 quickest of 64 cases that were repeated whole, r²SCAN+rVV10's values differed by a median 0.013 eV (1%). But three of those searches ended with another path or site, and had values up to fourfold, or 1.5 eV, apart. RPBE has no dispersion term, so can put a state that dispersion binds, as it does a large adsorbed molecule, far too high. The methods' agreement is therefore also counted without it. A value “on a cluster” is a hybrid's on the slab, corrected to the named method on a cluster that is cut from it, and so isn't independent of that hybrid's."], "members": [{"member": "Cl", "note": "Its own record lists a doubt. Its first exchange was kept to paired silanols, and so may be at another site than that exchange's own record has. It lies at whichever site of one amorphous patch its own search chose, so a difference from another member can be that of their sites.", "r²SCAN+rVV10": 1.18, "CCSD(T) on a cluster": 1.4, "HSE06-D3(BJ)": 1.29, "rev-vdW-DF2": 1.1, "RPBE": 1.38, "ωB97M-V on a cluster": 1.34}, {"member": "NMe₂", "note": "Its own record lists a doubt. Its first exchange was kept to paired silanols, and so may be at another site than that exchange's own record has. It lies at whichever site of one amorphous patch its own search chose, so a difference from another member can be that of their sites.", "r²SCAN+rVV10": 0.93, "CCSD(T) on a cluster": 1.02, "HSE06-D3(BJ)": 1.05, "rev-vdW-DF2": 0.91, "RPBE": 0.93, "ωB97M-V on a cluster": 0.98}, {"member": "OMe", "note": "Its first exchange was kept to paired silanols, and so may be at another site than that exchange's own record has. It lies at whichever site of one amorphous patch its own search chose, so a difference from another member can be that of their sites.", "r²SCAN+rVV10": 1.19, "CCSD(T) on a cluster": 1.42, "HSE06-D3(BJ)": 1.33, "rev-vdW-DF2": 1.12, "RPBE": 1.51, "ωB97M-V on a cluster": 1.39}], "agreement": {"margin": 0.03, "all methods but CCSD(T) on a cluster and RPBE and ωB97M-V on a cluster": {"on_each_member's_sign": {"agree": 3, "disagree": 0}, "on_each_pair's_order": {"agree": 2, "disagree": 0, "too_close_to_tell": 1}}, "all methods": {"on_each_member's_sign": {"agree": 3, "disagree": 0}, "on_each_pair's_order": {"agree": 2, "disagree": 0, "too_close_to_tell": 1}}, "HSE06-D3(BJ) against r²SCAN+rVV10": {"on_each_member's_sign": {"agree": 3, "disagree": 0}, "on_each_pair's_order": {"agree": 2, "disagree": 0, "too_close_to_tell": 1}, "mean_difference": 0.123, "mean_absolute_difference_as_percent_of_the_mean_size": 11.2, "mean_absolute_difference_in_changes_between_members_as_percent_of_their_mean_size": 11.5}, "rev-vdW-DF2 against r²SCAN+rVV10": {"on_each_member's_sign": {"agree": 3, "disagree": 0}, "on_each_pair's_order": {"agree": 2, "disagree": 0, "too_close_to_tell": 1}, "mean_difference": -0.0567, "mean_absolute_difference_as_percent_of_the_mean_size": 5.2, "mean_absolute_difference_in_changes_between_members_as_percent_of_their_mean_size": 23.1}, "CCSD(T) on a cluster against r²SCAN+rVV10": {"on_each_member's_sign": {"agree": 3, "disagree": 0}, "on_each_pair's_order": {"agree": 2, "disagree": 0, "too_close_to_tell": 1}, "mean_difference": 0.18, "mean_absolute_difference_as_percent_of_the_mean_size": 16.4, "mean_absolute_difference_in_changes_between_members_as_percent_of_their_mean_size": 53.8}, "RPBE against r²SCAN+rVV10": {"on_each_member's_sign": {"agree": 3, "disagree": 0}, "on_each_pair's_order": {"agree": 2, "disagree": 0, "too_close_to_tell": 1}, "mean_difference": 0.173, "mean_absolute_difference_as_percent_of_the_mean_size": 15.8, "mean_absolute_difference_in_changes_between_members_as_percent_of_their_mean_size": 123.1}, "ωB97M-V on a cluster against r²SCAN+rVV10": {"on_each_member's_sign": {"agree": 3, "disagree": 0}, "on_each_pair's_order": {"agree": 2, "disagree": 0, "too_close_to_tell": 1}, "mean_difference": 0.137, "mean_absolute_difference_as_percent_of_the_mean_size": 12.4, "mean_absolute_difference_in_changes_between_members_as_percent_of_their_mean_size": 57.7}}}, {"quantity": "the largest rise on the whole way from the reactants to the products, any desorption included, in eV", "methods_and_checks": ["Plane-wave PAW DFT on slabs in VASP 6.6.1, with no zero-point terms. A learned potential proposed the structures, r²SCAN+rVV10 converged them, and any other method is a single point on those. This sort of step missed our check against measurements. Against 4 measured apparent activation energies, of silanes with silica's OH and of water with Al–CH₃, with zero-point terms added, r²SCAN+rVV10 was off by 0.27 eV on average (31% of their mean size), and too low in 2. On the same structures the error was 0.26 eV (30%) in HSE06-D3(BJ), 0.28 eV (33%) in rev-vdW-DF2, 0.48 eV (56%) in RPBE. Of 5 differences over 0.3 eV between those cases, r²SCAN+rVV10 had the right sign in 3, and was off by 0.45 eV (55%) on average. One reference was measured in supercritical CO₂, and one is our slope through two measured rates. No barrier of a metal precursor, or on a nitride, was checked. As a rough test of energies, one molecule's ligand exchanges in r²SCAN+rVV10 released this share of a whole cycle's measured heat, which includes the film's condensation: 72% for Al₂O₃. These checks, and any counts of repeated searches, are from calculations in our DFT code, another code. On our DFT code's structures for 81 cases, VASP's barriers and energies differed from that code's by a mean 0.016 eV in r²SCAN+rVV10 (1.4% of their mean size), by 0.009 eV or less in HSE06-D3(BJ) and RPBE (under 1%), and by 0.031 eV in rev-vdW-DF2 (3%). In the 38 quickest of 64 cases that were repeated whole, r²SCAN+rVV10's values differed by a median 0.013 eV (1%). But three of those searches ended with another path or site, and had values up to fourfold, or 1.5 eV, apart. RPBE has no dispersion term, so can put a state that dispersion binds, as it does a large adsorbed molecule, far too high. The methods' agreement is therefore also counted without it. A value “on a cluster” is a hybrid's on the slab, corrected to the named method on a cluster that is cut from it, and so isn't independent of that hybrid's."], "members": [{"member": "Cl", "note": "Its own record lists a doubt. Its first exchange was kept to paired silanols, and so may be at another site than that exchange's own record has. It lies at whichever site of one amorphous patch its own search chose, so a difference from another member can be that of their sites.", "r²SCAN+rVV10": 1.18, "CCSD(T) on a cluster": 1.4, "HSE06-D3(BJ)": 1.29, "rev-vdW-DF2": 1.1, "RPBE": 1.38, "ωB97M-V on a cluster": 1.34}, {"member": "NMe₂", "note": "Its own record lists a doubt. Its first exchange was kept to paired silanols, and so may be at another site than that exchange's own record has. It lies at whichever site of one amorphous patch its own search chose, so a difference from another member can be that of their sites.", "r²SCAN+rVV10": 0.93, "CCSD(T) on a cluster": 1.02, "HSE06-D3(BJ)": 1.05, "rev-vdW-DF2": 0.91, "RPBE": 0.93, "ωB97M-V on a cluster": 0.98}, {"member": "OMe", "note": "Its first exchange was kept to paired silanols, and so may be at another site than that exchange's own record has. It lies at whichever site of one amorphous patch its own search chose, so a difference from another member can be that of their sites.", "r²SCAN+rVV10": 1.19, "CCSD(T) on a cluster": 1.42, "HSE06-D3(BJ)": 1.33, "rev-vdW-DF2": 1.12, "RPBE": 1.51, "ωB97M-V on a cluster": 1.39}], "agreement": {"margin": 0.03, "all methods but CCSD(T) on a cluster and RPBE and ωB97M-V on a cluster": {"on_each_member's_sign": {"agree": 3, "disagree": 0}, "on_each_pair's_order": {"agree": 2, "disagree": 0, "too_close_to_tell": 1}}, "all methods": {"on_each_member's_sign": {"agree": 3, "disagree": 0}, "on_each_pair's_order": {"agree": 2, "disagree": 0, "too_close_to_tell": 1}}, "HSE06-D3(BJ) against r²SCAN+rVV10": {"on_each_member's_sign": {"agree": 3, "disagree": 0}, "on_each_pair's_order": {"agree": 2, "disagree": 0, "too_close_to_tell": 1}, "mean_difference": 0.123, "mean_absolute_difference_as_percent_of_the_mean_size": 11.2, "mean_absolute_difference_in_changes_between_members_as_percent_of_their_mean_size": 11.5}, "rev-vdW-DF2 against r²SCAN+rVV10": {"on_each_member's_sign": {"agree": 3, "disagree": 0}, "on_each_pair's_order": {"agree": 2, "disagree": 0, "too_close_to_tell": 1}, "mean_difference": -0.0567, "mean_absolute_difference_as_percent_of_the_mean_size": 5.2, "mean_absolute_difference_in_changes_between_members_as_percent_of_their_mean_size": 23.1}, "CCSD(T) on a cluster against r²SCAN+rVV10": {"on_each_member's_sign": {"agree": 3, "disagree": 0}, "on_each_pair's_order": {"agree": 2, "disagree": 0, "too_close_to_tell": 1}, "mean_difference": 0.18, "mean_absolute_difference_as_percent_of_the_mean_size": 16.4, "mean_absolute_difference_in_changes_between_members_as_percent_of_their_mean_size": 53.8}, "RPBE against r²SCAN+rVV10": {"on_each_member's_sign": {"agree": 3, "disagree": 0}, "on_each_pair's_order": {"agree": 2, "disagree": 0, "too_close_to_tell": 1}, "mean_difference": 0.173, "mean_absolute_difference_as_percent_of_the_mean_size": 15.8, "mean_absolute_difference_in_changes_between_members_as_percent_of_their_mean_size": 123.1}, "ωB97M-V on a cluster against r²SCAN+rVV10": {"on_each_member's_sign": {"agree": 3, "disagree": 0}, "on_each_pair's_order": {"agree": 2, "disagree": 0, "too_close_to_tell": 1}, "mean_difference": 0.137, "mean_absolute_difference_as_percent_of_the_mean_size": 12.4, "mean_absolute_difference_in_changes_between_members_as_percent_of_their_mean_size": 57.7}}}, {"quantity": "the reaction energy, in eV", "methods_and_checks": ["Plane-wave PAW DFT on slabs in VASP 6.6.1, with no zero-point terms. A learned potential proposed the structures, r²SCAN+rVV10 converged them, and any other method is a single point on those. This sort of step missed our check against measurements. Against 4 measured apparent activation energies, of silanes with silica's OH and of water with Al–CH₃, with zero-point terms added, r²SCAN+rVV10 was off by 0.27 eV on average (31% of their mean size), and too low in 2. On the same structures the error was 0.26 eV (30%) in HSE06-D3(BJ), 0.28 eV (33%) in rev-vdW-DF2, 0.48 eV (56%) in RPBE. Of 5 differences over 0.3 eV between those cases, r²SCAN+rVV10 had the right sign in 3, and was off by 0.45 eV (55%) on average. One reference was measured in supercritical CO₂, and one is our slope through two measured rates. No barrier of a metal precursor, or on a nitride, was checked. As a rough test of energies, one molecule's ligand exchanges in r²SCAN+rVV10 released this share of a whole cycle's measured heat, which includes the film's condensation: 72% for Al₂O₃. These checks, and any counts of repeated searches, are from calculations in our DFT code, another code. On our DFT code's structures for 81 cases, VASP's barriers and energies differed from that code's by a mean 0.016 eV in r²SCAN+rVV10 (1.4% of their mean size), by 0.009 eV or less in HSE06-D3(BJ) and RPBE (under 1%), and by 0.031 eV in rev-vdW-DF2 (3%). In the 38 quickest of 64 cases that were repeated whole, r²SCAN+rVV10's values differed by a median 0.013 eV (1%). But three of those searches ended with another path or site, and had values up to fourfold, or 1.5 eV, apart. RPBE has no dispersion term, so can put a state that dispersion binds, as it does a large adsorbed molecule, far too high. The methods' agreement is therefore also counted without it. A value “on a cluster” is a hybrid's on the slab, corrected to the named method on a cluster that is cut from it, and so isn't independent of that hybrid's."], "members": [{"member": "Cl", "note": "Its own record lists a doubt. Its first exchange was kept to paired silanols, and so may be at another site than that exchange's own record has. It lies at whichever site of one amorphous patch its own search chose, so a difference from another member can be that of their sites.", "r²SCAN+rVV10": 0.44, "CCSD(T) on a cluster": 0.35, "HSE06-D3(BJ)": 0.5, "rev-vdW-DF2": 0.42, "RPBE": 0.18, "ωB97M-V on a cluster": 0.42}, {"member": "NMe₂", "note": "Its own record lists a doubt. Its first exchange was kept to paired silanols, and so may be at another site than that exchange's own record has. It lies at whichever site of one amorphous patch its own search chose, so a difference from another member can be that of their sites.", "r²SCAN+rVV10": 0.39, "CCSD(T) on a cluster": 0.37, "HSE06-D3(BJ)": 0.41, "rev-vdW-DF2": 0.42, "RPBE": -0.35, "ωB97M-V on a cluster": 0.38}, {"member": "OMe", "note": "Its first exchange was kept to paired silanols, and so may be at another site than that exchange's own record has. It lies at whichever site of one amorphous patch its own search chose, so a difference from another member can be that of their sites.", "r²SCAN+rVV10": 0.68, "CCSD(T) on a cluster": 0.67, "HSE06-D3(BJ)": 0.69, "rev-vdW-DF2": 0.66, "RPBE": 0.29, "ωB97M-V on a cluster": 0.69}], "agreement": {"margin": 0.03, "all methods but CCSD(T) on a cluster and RPBE and ωB97M-V on a cluster": {"on_each_member's_sign": {"agree": 3, "disagree": 0}, "on_each_pair's_order": {"agree": 2, "disagree": 0, "too_close_to_tell": 1}}, "all methods": {"on_each_member's_sign": {"agree": 2, "disagree": 1}, "on_each_pair's_order": {"agree": 2, "disagree": 0, "too_close_to_tell": 1}}, "HSE06-D3(BJ) against r²SCAN+rVV10": {"on_each_member's_sign": {"agree": 3, "disagree": 0}, "on_each_pair's_order": {"agree": 3, "disagree": 0}, "mean_difference": 0.03, "mean_absolute_difference_as_percent_of_the_mean_size": 6.0, "mean_absolute_difference_in_changes_between_members_as_percent_of_their_mean_size": 17.2}, "rev-vdW-DF2 against r²SCAN+rVV10": {"on_each_member's_sign": {"agree": 3, "disagree": 0}, "on_each_pair's_order": {"agree": 2, "disagree": 0, "too_close_to_tell": 1}, "mean_difference": -0.00333, "mean_absolute_difference_as_percent_of_the_mean_size": 4.6, "mean_absolute_difference_in_changes_between_members_as_percent_of_their_mean_size": 17.2}, "CCSD(T) on a cluster against r²SCAN+rVV10": {"on_each_member's_sign": {"agree": 3, "disagree": 0}, "on_each_pair's_order": {"agree": 2, "disagree": 0, "too_close_to_tell": 1}, "mean_difference": -0.04, "mean_absolute_difference_as_percent_of_the_mean_size": 7.9, "mean_absolute_difference_in_changes_between_members_as_percent_of_their_mean_size": 27.6}, "RPBE against r²SCAN+rVV10": {"on_each_member's_sign": {"agree": 2, "disagree": 1}, "on_each_pair's_order": {"agree": 3, "disagree": 0}, "mean_difference": -0.463, "mean_absolute_difference_as_percent_of_the_mean_size": 92.1, "mean_absolute_difference_in_changes_between_members_as_percent_of_their_mean_size": 165.5}, "ωB97M-V on a cluster against r²SCAN+rVV10": {"on_each_member's_sign": {"agree": 3, "disagree": 0}, "on_each_pair's_order": {"agree": 3, "disagree": 0}, "mean_difference": -0.00667, "mean_absolute_difference_as_percent_of_the_mean_size": 2.6, "mean_absolute_difference_in_changes_between_members_as_percent_of_their_mean_size": 10.3}}}]}